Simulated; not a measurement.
{"formula": "MnNi2Al5", "space_group": "I4/mmm", "property": "magnetic ground state among collinear orders", "method": {"name": "r²SCAN", "program": "dft", "known_error": "On metals of V to Ni other than oxides and halides in our tests, it told rightly whether a magnet has a net moment or is an antiferromagnet in 82 of 96, made strong magnets' net moments 14% too large on average, and gave moments to 13 of 22 that have no magnetic order. Its competing phases and elements may have used any of our builds. Put on one zero, their energies agreed within 0.13 meV per atom in nine of ten, but about one magnetic run in fifty ended in another state."}, "notes": ["The moments are spins alone, and a site's is that within a sphere whose radius is about 0.4 of its atom's shortest bond.", "A label such as Al1 counts that element's sites, in the structure's order.", "The polarisation is averaged over about 0.1 eV.", "Moments that are too large can reverse the polarisation's sign, as they do in iron.", "In our tests r²SCAN made most magnetic metals' net moments too large, a few by over half. A weak moment can be several times too large, and even a large one may not be real."], "caution": "Some of these results are doubtful; see the notes after them.", "structure": {"cell": {"a": 3.865, "c": 14.099}, "sites": [["Mn", "2a", 0, 0, 0], ["Ni", "4e", 0, 0, 0.2474], ["Al", "2b", 0, 0, 0.5], ["Al", "8g", 0, 0.5, 0.14]], "relaxed_in": "r²SCAN", "starting_structure": "a calculated one from the Alexandria database"}, "values": {"magnetic_order": "ferromagnetic", "kind_of_order_is_decided_in_this_method": true, "net_moment_μB_per_formula_unit": 2.69, "magnetisation_T": 0.3, "site_moments_μB": {"Mn": 3.07, "Ni": -0.05, "Al1": -0.05, "Al2": -0.04}, "spin_polarisation_at_fermi_level_percent": 2, "list_of_orders": [{"order": "parallel spins", "energy_meV_per_magnetic_atom": 0}, {"order": "spins opposed in none of the Mn–Mn pairs at 3.86 Å and half at 7.56 Å", "energy_meV_per_magnetic_atom": 37}, {"order": "spins opposed in none of the Mn–Mn pairs at 3.86 Å and all at 7.56 Å", "energy_meV_per_magnetic_atom": 104}, {"order": "spins opposed in all of the Mn–Mn pairs at 3.86 Å and half at 7.56 Å", "energy_meV_per_magnetic_atom": 131}]}, "ground_state": {"method": "r²SCAN", "program": "dft", "energy_above_hull_meV_per_atom": 56}, "notes_on_the_results": {"notes": ["By their coarse meshes of k-points, the list's energies can be several meV off.", "This is the lowest state found from five collinear starts. The list's distances and energies, per Mn, are from rougher runs with fewer k-points, on the structure relaxed from parallel spins. With the two compared states relaxed and with the full k-points, the best other state lies 27 meV per Mn higher. The best other state turns over less often than the simplest orders do, as with two layers up and two down, or unevenly, as with one spin in four. Against parallel spins, the lowest of the simplest lies at +95 meV per Mn with the full k-points. The list leaves out further states, from +147 up."]}}